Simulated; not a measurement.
{"formula": "InNb2F11", "space_group": "Ibam", "property": "refractive index and optical absorption", "method": {"name": "r²SCAN by independent particles, moved to HSE06's gap, without excitons, local fields, phonons or spin–orbit coupling", "program": "dft", "known_error": "In our tests on 54 crystals with direct gaps over 1.2 eV, it missed the refractive index measured below the gap by 3% on average, while Abbe numbers were about a quarter too high, and absorption near the edge was often only half the measured."}, "notes": ["The onsets share the error of HSE06's gap. We have no test on such crystals, and in our tests on other compounds of early transition metals HSE06 was usually wider than the measured gap, mostly an edge of absorption, by 0.4 to 1.0 eV.", "Coordinates of k are in the reciprocal axes of the conventional cell.", "The remaining notes are on the crystal's structure and ground state.", "The gap of a halide in r²SCAN is typically 25 to 35% too narrow, by our tests."], "structure": {"cell": {"a": 7.96, "b": 10.23, "c": 12.446}, "sites": [["In", "4a", 0, 0, 0.25], ["Nb", "8j", 0.1107, 0.3153, 0], ["F", "4d", 0.5, 0, 0], ["F", "8j", 0.1316, 0.7094, 0], ["F", "16k", 0.1007, 0.1825, 0.1058], ["F", "16k", 0.2351, 0.4018, 0.1074]], "relaxed_in": "r²SCAN", "starting_structure": "a calculated one from the Alexandria database"}, "values": {"refractive_index_at_long_wavelengths": 1.64, "electronic_permittivity": 2.68, "refractive_index_at_589_nm": 1.68, "refractive_index_at_589_nm_by_polarisation": {"along a": 1.63, "along b": 1.71, "along c": 1.72}, "birefringence_at_long_wavelengths": 0.068, "birefringence_at_589_nm": 0.089, "abbe_number": 16, "onset_of_direct_absorption_at_1_per_μm_eV": 3.37, "onset_above_band_gap_eV": 0.1, "onset_of_direct_absorption_at_10_per_μm_eV": 3.5, "direct_absorption_at_589_nm_per_μm": 0, "efficiency_of_an_ideal_solar_cell_0.5_μm_thick_by_direct_absorption_percent": 1.9}, "ground_state": {"method": "r²SCAN", "program": "dft", "energy_above_hull_meV_per_atom": 40, "magnetic_order": "none"}, "notes_on_the_results": {"notes": ["Every transition is moved up by 0.67 eV, which makes the least direct gap 3.28 eV, as in HSE06. That is also its band gap, to within 0.02 eV.", "The transition across r²SCAN's least direct gap, at the zone-boundary point k = (0, 0, 1), is forbidden or nearly so: its Kane energy 2|p|²/m is under 0.01 eV. The first transition at that point whose mean Kane energy is 1 eV or more lies 2.74 eV higher.", "Some polarisation reaches 1 per μm at 3.35 eV, and at 3.48 eV all of them do, a spread of 0.13 eV. By axis, it is first reached at 3.48 eV along a, 3.38 eV along b and 3.35 eV along c.", "Up to 10 eV, the mean ε₂, smoothed by 0.1 eV, has peaks of 1.3 at 3.6 eV, 0.44 at 5.0 eV, 3.9 at 7.4 eV and 1.8 at 9.5 eV."]}, "run_times": {"this_property": ["HSE06 single point with band energies (28 atoms, 3×3×3 k-mesh, bands at 5 k-points): 25 s on 16 vCPUs (AMD EPYC).", "r²SCAN single point with independent-particle optics (28 atoms, 45 k-points, 236 bands, k·p interpolation between the k-points): 93 s on 4 vCPUs (AMD EPYC).", "r²SCAN single point with independent-particle optics (28 atoms, 45 k-points, 1 k-point for the optics, 69 empty bands): 36 s on 4 vCPUs (AMD EPYC).", "Together these used 15 vCPU-minutes."]}}